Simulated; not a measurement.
{"formula": "CaMo6Te6", "space_group": "P-6", "property": "relaxed structure and formation energy", "method": {"name": "r²SCAN+rVV10", "program": "dft"}, "notes": ["A learned potential took the relaxation's first steps, and DFT finished it. No distortion of lower symmetry was looked for, except any that an order of spins or orbitals brings, so the crystal may be unstable against one.", "The values with spin–orbit coupling rest on a further run, with no atom moved. All the others leave it out.", "The hull is built from a list of measured and predicted phases of these elements, in the same method. Most of those were relaxed by a learned potential and then loosely by DFT, which in a few left the potential's cell as it was.", "In our tests the cohesive energies of 22 transition metals missed by 0.4 eV per atom on average, and a compound carries its elements' errors in proportion.", "A label such as Mo1 counts that element's sites, in the structure's order.", "The formation energy is relative to fcc Ca, bcc Mo and trigonal Te.", "Our list of phases has no other structure of this formula, so none was compared."], "caution": "Some of these results are doubtful; see the notes after them.", "values": {"formation_energy_eV_per_atom": -0.491, "energy_above_hull_meV_per_atom": 1, "cohesive_energy_eV_per_atom": 4.59, "band_gap_eV": 0.0, "states_at_fermi_level_per_eV_per_atom": 0.15, "unenhanced_sommerfeld_coefficient_mJ_per_K2_per_mol_of_atoms": 0.35, "density_g_per_cm3": 6.96, "volume_Å3_per_atom": 25.34, "magnetic_order": "none", "formation_energy_with_spin_orbit_eV_per_atom": -0.483, "band_gap_with_spin_orbit_eV": 0.0, "states_at_fermi_level_with_spin_orbit_per_eV_per_atom": 0.15, "dimensions_of_bonding": 3, "is_polar": false, "nearest_neighbours_Å": {"Mo–Mo": 2.62, "Mo–Te": 2.81, "Ca–Te": 3.3}, "neighbours": {"Ca": "9 Te (6 at 3.30 and 3 at 3.64 Å) [CaTe₉ tricapped trigonal prism]", "Mo1": "6 Mo (2 at 2.62, 2 at 2.74 and 2 at 2.75 Å) and 4 Te (1 at 2.81, 1 at 2.83 and 2 at 2.88 Å)", "Mo2": "6 Mo (2 at 2.65, 2 at 2.74 and 2 at 2.75 Å) and 4 Te (1 at 2.81, 1 at 2.84 and 2 at 2.86 Å)", "Te1": "4 Mo (1 at 2.81, 1 at 2.83 and 2 at 2.86 Å) and 1 Ca at 3.64 Å", "Te2": "4 Mo (1 at 2.81, 1 at 2.84 and 2 at 2.88 Å) and 2 Ca at 3.30 Å"}, "shortest_distances_of_other_pairs_Å": {"Ca–Mo": 3.84}, "lowest_mixture_of_other_formulas": [{"formula": "Mo3Te4", "space_group": "R-3", "share_of_atoms": 0.673, "formation_energy_eV_per_atom": -0.291, "structure_is_from": "the Materials Project"}, {"formula": "Mo", "share_of_atoms": 0.173}, {"formula": "CaTe", "space_group": "Fm-3m", "share_of_atoms": 0.154, "formation_energy_eV_per_atom": -1.927, "structure_is_from": "the Materials Project"}], "energy_above_that_mixture_meV_per_atom": 1}, "structure": {"cell": {"a": 9.116, "c": 4.577}, "sites": [["Ca", "1a", 0, 0, 0], ["Mo", "3j", 0.1938, 0.4827, 0], ["Mo", "3k", 0.1482, 0.6234, 0.5], ["Te", "3j", 0.426, 0.3656, 0], ["Te", "3k", 0.0281, 0.273, 0.5]], "relaxed_in": "r²SCAN+rVV10", "before_relaxation": {"source": "a guess, made by putting other elements into another crystal's structure, and relaxing or resizing it with learned potentials", "space_group": "P-6", "cell": {"a": 9.213, "c": 4.604}, "sites": [["Ca", "1a", 0, 0, 0], ["Mo", "3j", 0.1958, 0.4837, 0], ["Mo", "3k", 0.15, 0.624, 0.5], ["Te", "3j", 0.4275, 0.3709, 0], ["Te", "3k", 0.0297, 0.2747, 0.5]]}}, "notes_on_the_results": {"notes": ["The states at the Fermi level are averaged over about 0.1 eV. Its bands overlap so little that this average may be what gives it most of them, so they and the Sommerfeld coefficient are only rough.", "Through its 9 Te, Ca shares faces with 2 Ca and 3 Mo, edges with 6 Mo, and corners with 15 Mo. Through its 4 Te, Mo1 shares a face with 1 Ca, edges with 4 Mo, and corners with 3 Ca and 4 Mo (Mo–Te–Mo 56 to 105°). Through its 4 Te, Mo2 shares edges with 2 Ca and 4 Mo, and corners with 2 Ca and 4 Mo (Mo–Te–Mo 56 to 106°).", "The relaxed crystal is itself among the listed phases, one built by analogy with a form of BaMo₆Te₆.", "No lower state came from starting with parallel spins.", "It has no gap, as the valence and conduction bands overlap, by at least 0.16 eV.", "With spin–orbit coupling it has no gap, as the valence and conduction bands overlap by at least 0.16 eV. Without it there is none, as they overlap by at least 0.16 eV. The two overlaps come from different k-points, so a change in them needn't all be the coupling's.", "Its bands, in r²SCAN+rVV10, touch or overlap only slightly, and that functional can close a real gap."], "on_the_method": {"known_error": "On compounds with a large volume per atom in our tests, it missed measured formation enthalpies by 0.06 eV per atom and volumes by 1.7% on average. Its competing phases and elements may have used any of our builds. Put on one zero, their energies agreed within 0.13 meV per atom in nine of ten, but about one magnetic run in fifty ended in another state."}}, "run_times": {"relaxation_and_ground_state": ["The learned potential PET-MAD, first guess at the structure, which DFT may not use (13 atoms): 14 s on 4 vCPUs (AMD EPYC).", "r²SCAN+rVV10 single point, 3 runs (13 atoms): from 17 s (128 k-points, light settings) to 27 s (45 k-points, spin-polarised) on 4 vCPUs (AMD EPYC), summing to 66 s.", "r²SCAN+rVV10 single point, 3 runs (13 atoms): from 13 s (128 k-points, spin-polarised, light settings) to 17 s (396 k-points) on 16 vCPUs (AMD EPYC), summing to 45 s.", "r²SCAN+rVV10 relaxation (13 atoms, 112 k-points, 5 steps): 16 s on 16 vCPUs (AMD EPYC).", "r²SCAN+rVV10 single point with band energies, 3 runs (13 atoms, 112 k-points): from 10 s (bands at 29 k-points) to 47 s (bands at 282 k-points) on 16 vCPUs (AMD EPYC), summing to 75 s.", "r²SCAN+rVV10 single point with density of states (13 atoms, 112 k-points, 896-point k-mesh for the density of states): 19 s on 16 vCPUs (AMD EPYC).", "r²SCAN+rVV10+SOC single point with density of states (13 atoms, 112 k-points, 896-point k-mesh for the density of states): 60 s on 16 vCPUs (AMD EPYC).", "r²SCAN+rVV10+SOC single point with band energies (13 atoms, 112 k-points, bands at 10 k-points): 30 s on 16 vCPUs (AMD EPYC).", "Together these used 71 vCPU-minutes."]}}